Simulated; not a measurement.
{"formula": "Ba3Au2", "space_group": "R-3", "property": "magnetic ground state among collinear orders", "method": {"name": "r²SCAN", "program": "dft", "known_error": "On metals with no moment on V to Ni or in an f shell in our tests, it told rightly whether a magnet has a net moment or is an antiferromagnet in 4 of 7, gave moments to 7 of 18 that have no magnetic order, and made weak magnets' moments several times too large. Its competing phases and elements may have used one too. Put on one zero, their energies agreed within 0.13 meV per atom in nine of ten, but about one magnetic run in fifty ended in another state."}, "notes": ["The values with spin–orbit coupling rest on a further run, with no atom moved and the spins started along c. All the others leave it out.", "The polarisation is averaged over about 0.1 eV."], "caution": "Some of these results are doubtful; see the notes after them.", "values": {"magnetic_order": "ferromagnetic", "kind_of_order_is_decided_in_this_method": false, "net_moment_μB_per_formula_unit": 0.16, "magnetisation_T": 0.01, "spin_polarisation_at_fermi_level_percent": 10, "with_spin_orbit": {"net_spin_moment_μB_per_formula_unit": 0.13}, "without_it_on_the_same_k_points": {"net_spin_moment_μB_per_formula_unit": 0.12}, "list_of_orders": [{"order": "parallel spins", "energy_meV_per_magnetic_atom": 0}, {"order": "no moments", "energy_meV_per_magnetic_atom": 4.2}]}, "structure": {"cell": {"a": 10.064, "c": 19.551}, "sites": [["Ba", "3a", 0, 0, 0], ["Ba", "6c", 0, 0, 0.1972], ["Ba", "18f", 0.0059, 0.2634, 0.5918], ["Au", "18f", 0.0217, 0.6168, 0.5715]], "relaxed_in": "r²SCAN", "starting_structure": "a calculated one from the Materials Project"}, "ground_state": {"method": "r²SCAN", "program": "dft", "energy_above_hull_meV_per_atom": 0}, "notes_on_the_results": {"notes": ["By their coarse meshes of k-points, the list's energies can be several meV off.", "The magnetic order is undecided, since the lowest states are too close to rank with confidence. The values are for one of them. The moment lies between the atoms. DFT often gives a metal weak moments that the real one lacks, so this one's may not be real.", "No state is clearly lower than this one, of those found from seven collinear starts. The list's distances and energies, per magnetic atom, are from rougher runs with fewer k-points, on the structure relaxed from parallel spins. With the two compared states relaxed and with the full k-points, the best other state lies 2.9 meV per magnetic atom higher. Most of the moment lies outside the spheres of the atoms that count as magnetic, so these energies aren't couplings between those atoms' spins. One rougher run, whose opposed spins are slight within the atomic spheres, ended 0.3 meV per magnetic atom above parallel spins, and isn't counted among the other states. The atoms that count as magnetic here are 7/9 of the Ba.", "Its states at the Fermi level have no value with spin–orbit coupling, since the ground state and the further runs with it and without it don't all have the same net moment, which may or may not be the coupling's doing.", "A first run with spin–orbit coupling lost most or all of the spin moments, or their order. So the values with the coupling are from a repeat from larger moments, which ended with a free energy 1.6 meV per atom lower. On the same coarse k-mesh, a run without the coupling has 74% of the ground state's net moment, so these runs can't show what the coupling does to the ground state's own moments. The first runs, with the coupling and without it, were on the DFT code, and the repeats on 0.2.0."]}}